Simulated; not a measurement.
{"formula": "Cs2ZnTiSe4", "space_group": "Fddd", "property": "orbital make-up of the electronic states", "method": {"name": "r²SCAN+rVV10, with Löwdin's projections of the states", "program": "our DFT code", "known_error": "In our tests on 61 crystals, our DFT code and VASP agreed within 0.05 eV on a centre and 1 point on a share nine times in ten, but another choice of orbitals often changes a share by 10 to 60% of itself, and typically moves a centre by 0.1 eV, or by 0.3 for an early metal's d and 0.7 for a metal's p."}, "notes": ["Our DFT code projects the states on free atoms' orbitals, made orthogonal by Löwdin's method, and our own script averages over energy, so counts and shares are approximate.", "A shell's centre is the mean energy of the middle 80% of its filled states, over all its element's atoms, and its marks are the means around their 10% and 90% points. Its count includes its share of the bonds, so a formally empty shell has one too.", "In our tests against measurement (in arXiv:1505.05245 and arXiv:2007.11150), r²SCAN put the d states of Zn and Cd 1.6 to 3.2 eV too high.", "Energies are from the valence-band top, and states are counted down to −17 eV. A shell may have gaps between its marks, so its centre is a mean and needn't be a level. Weight in a distant band can pull a mark far out, and the centre too.", "The shares of the highest filled and the lowest empty state are means over any states that are degenerate with them. Those within 0.3 eV can differ, since a flatter band nearby can outweigh that state.", "The rest of the states lies in shells that aren't named, such as most elements' outer s, or in no orbital, as between the atoms. Most metals' empty p shells aren't projected on, so their neighbours' counts and shares take in part of that weight.", "The empty d shell of Cs isn't projected on, so the other atoms' shares take in part of that weight.", "These states are calculated without spin–orbit coupling, which would split Cs 5p and Se 4p.", "The remaining notes are on the crystal's structure and ground state.", "The gap in r²SCAN+rVV10 is typically 20 to 30% too narrow, by our tests."], "values": {"filled_shells": {"Cs 5p": {"electrons_per_atom": 6.0, "centre_eV": -7.77, "lower_mark_eV": -7.9, "upper_mark_eV": -7.6}, "Zn 3d": {"electrons_per_atom": 10.0, "centre_eV": -6.24, "lower_mark_eV": -6.3, "upper_mark_eV": -6.2}, "Ti 3d": {"electrons_per_atom": 2.8, "centre_eV": -1.67, "lower_mark_eV": null, "upper_mark_eV": -1.1}, "Se 4p": {"electrons_per_atom": 4.9, "centre_eV": -1.52, "lower_mark_eV": -3.2, "upper_mark_eV": -0.4}}, "shares_within_0.3_eV_of_the_valence_band_top_percent": {"Se 4p": 95, "Ti 3d": 1, "Zn 3d": 1, "the rest": 2}, "shares_within_0.3_eV_of_the_conduction_band_bottom_percent": {"Ti 3d": 79, "Se 4p": 12, "the rest": 8}, "shares_of_the_highest_filled_state_percent": {"Se 4p": 98, "the rest": 1}, "shares_of_the_lowest_empty_state_percent": {"Ti 3d": 82, "Se 4p": 8, "Zn 3d": 1, "the rest": 9}}, "structure": {"origin_choice": 2, "cell": {"a": 5.928, "b": 14.224, "c": 25.297}, "sites": [["Cs", "16g", 0.125, 0.125, 0.4465], ["Zn", "8a", 0.125, 0.125, 0.125], ["Ti", "8b", 0.125, 0.125, 0.625], ["Se", "32h", 0.1157, 0.2795, 0.9285]], "relaxed_in": "r²SCAN+rVV10", "starting_structure": "a guess, made by putting other elements into another crystal's structure, and relaxing or resizing it with learned potentials"}, "ground_state": {"method": "r²SCAN+rVV10", "program": "our DFT code", "energy_above_hull_meV_per_atom": 0, "magnetic_order": "none"}, "notes_on_the_results": {"notes": ["Part of Ti 3d lies far down, among the s bands, which pull its lower mark down to −5.7 eV, so that isn't given as a value.", "The highest energy at which Cs 5p holds most of the states is −7.58 eV, and the next band begins 1.20 eV above that."]}, "run_times": {"this_property": ["Our DFT code, r²SCAN+rVV10 single point with density of states (16 atoms, 5×5×5 k-mesh, 11×11×11 k-mesh for the density of states): 2.4 min on 16 vCPUs (Intel Xeon)."]}}